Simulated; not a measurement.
{"formula": "ScTi5Ga6", "space_group": "C2/m", "property": "orbital make-up of the electronic states", "method": {"name": "r²SCAN, with Löwdin's projections of the states", "program": "our DFT code", "known_error": "In our tests on 61 crystals, our DFT code and VASP agreed within 0.05 eV on a centre and 1 point on a share nine times in ten, but another choice of orbitals often changes a share by 10 to 60% of itself, and typically moves a centre by 0.1 eV, or by 0.3 for an early metal's d and 0.7 for a metal's p."}, "notes": ["Our DFT code projects the states on free atoms' orbitals, made orthogonal by Löwdin's method, and our own script averages over energy, so counts and shares are approximate.", "A shell's centre is the mean energy of the middle 80% of its filled states, over all its element's atoms, and its marks are the means around their 10% and 90% points. Its count includes its share of the bonds, so a formally empty shell has one too.", "Energies are from the Fermi level, and states are counted down to −17 eV. A shell may have gaps between its marks, so its centre is a mean and needn't be a level. Weight in a distant band can pull a mark far out, and the centre too.", "Densities of states are of both spins, and are converged to about 5%, except beside narrow peaks and in dips. Those at the Fermi level are averaged over about 0.1 eV, so beside a steep edge they take in its tail.", "The rest of the states lies in shells that aren't named, such as most elements' outer s, or in no orbital, as between the atoms. Most metals' empty p shells aren't projected on, so their neighbours' counts and shares take in part of that weight.", "The d shell of Sc is wide enough to take in part of the neighbours' states, so its weight in the filled states and at the Fermi level can be too high.", "The remaining notes are on the crystal's structure and ground state.", "r²SCAN can give a metal moments that are too large, or that the real one lacks, and can choose the wrong order."], "caution": "The crystal's structure or ground state is in some doubt; see the notes after the results.", "structure": {"cell": {"a": 13.853, "b": 5.666, "c": 4.885, "beta": 90.41}, "sites": [["Sc", "2a", 0, 0, 0], ["Ti", "2b", 0, 0.5, 0], ["Ti", "4i", 0.1676, 0, 0.6597], ["Ti", "4i", 0.3336, 0, 0.3336], ["Ga", "4h", 0, 0.2578, 0.5], ["Ga", "8j", 0.1694, 0.2539, 0.1651]], "relaxed_in": "r²SCAN", "starting_structure": "a calculated one from the Alexandria database"}, "values": {"filled_shells": {"Sc 3d": {"electrons_per_atom": 2.0, "centre_eV": -2.12, "lower_mark_eV": -5.9, "upper_mark_eV": -0.5}, "Ti 3d": {"electrons_per_atom": 2.9, "centre_eV": -1.53, "lower_mark_eV": -4.5, "upper_mark_eV": -0.3}, "Ga 4s": {"electrons_per_atom": 1.1, "centre_eV": -6.96, "lower_mark_eV": -9.5, "upper_mark_eV": -3.4}, "Ga 4p": {"electrons_per_atom": 2.4, "centre_eV": -3.18, "lower_mark_eV": -7.5, "upper_mark_eV": -1.1}}, "states_at_the_fermi_level_per_eV_per_atom": 0.59, "mean_states_per_eV_per_atom_in_ranges_from_the_fermi_level": {"−1.5 to 0 eV": 0.64, "−0.3 to 0 eV": 0.56, "0 to 0.3 eV": 0.58, "0 to 1.5 eV": 0.68}, "shares_at_the_fermi_level_percent": {"Ti 3d": 73, "Ga 4p": 13, "Sc 3d": 7, "Ga 4s": 2, "the rest": 5}, "states_at_the_fermi_level_per_eV_per_atom_of_its_element": {"Sc 3d": 0.53, "Ti 3d": 1.04, "Ga 4s": 0.02, "Ga 4p": 0.15}}, "ground_state": {"method": "r²SCAN", "program": "our DFT code", "energy_above_hull_meV_per_atom": 29, "magnetic_order": "ferromagnetic", "kind_of_order_is_decided_in_this_method": false}, "notes_on_the_results": {"notes": ["Within 1.5 eV of the Fermi level the density of states, per eV and atom and averaged over about 0.1 eV, is highest (1.09) at the upper end of that range. Within 1.5 eV of the Fermi level it is lowest (0.51) at +0.50 eV.", "The remaining notes are on the crystal's structure and ground state.", "The magnetic order is undecided, since the lowest states are too close to rank with confidence."]}, "run_times": {"this_property": ["Our DFT code, r²SCAN single point with density of states (12 atoms, 7×7×7 k-mesh, 2,366-point k-mesh for the density of states, spin-polarised): 2.3 min on 16 vCPUs (AMD EPYC)."]}}